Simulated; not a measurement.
{"formula": "C12H32O22Yb2", "space_group": "P-1", "property": "orbital make-up of the electronic states", "method": {"name": "r²SCAN+rVV10, with Löwdin's projections of the states", "program": "our DFT code", "known_error": "In our tests on 61 crystals, our DFT code and VASP agreed within 0.05 eV on a centre and 1 point on a share nine times in ten, but another choice of orbitals often changes a share by 10 to 60% of itself, and typically moves a centre by 0.1 eV, or by 0.3 for an early metal's d and 0.7 for a metal's p."}, "notes": ["Our DFT code projects the states on free atoms' orbitals, made orthogonal by Löwdin's method, and our own script averages over energy, so counts and shares are approximate.", "A shell's centre is the mean energy of the middle 80% of its filled states, over all its element's atoms, and its marks are the means around their 10% and 90% points. Its count includes its share of the bonds, so a formally empty shell has one too.", "What a shell has below the lowest energy that is counted, as in the 2s bands of N, O and F, is left out, so its count can be short.", "Energies are from the valence-band top, and states are counted down to −12 eV. A shell may have gaps between its marks, so its centre is a mean and needn't be a level. Weight in a distant band can pull a mark far out, and the centre too.", "The shares of the highest filled and the lowest empty state are means over any states that are degenerate with them. Those within 0.3 eV can differ, since a flatter band nearby can outweigh that state.", "The rest of the states lies in shells that aren't named, such as most elements' outer s, or in no orbital, as between the atoms. Most metals' empty p shells aren't projected on, so their neighbours' counts and shares take in part of that weight.", "The d shell of Yb is wide enough to take in part of the neighbours' states, so its weight in the filled states can be too high.", "These states are calculated without spin–orbit coupling, which would split Yb 4f.", "The remaining notes are on the crystal's structure and ground state.", "r²SCAN binds trivalent Yb too weakly, by about 0.6 eV for each Yb atom beyond its usual error, and divalent YbCl₂ by 0.4, in our tests against measurement. It also puts Yb's filled 4f levels too high, which narrows the gap of a compound of divalent Yb or closes it.", "Beside the open 4f shell of trivalent Ce, Eu or Yb, the gap in r²SCAN+rVV10 usually opens at the 4f levels, and was 4 to 8 times too narrow in our tests on five oxides.", "With spin–orbit coupling a gap in r²SCAN+rVV10 is usually too narrow, so it needn't be nearer the real one than the gap without.", "r²SCAN+rVV10 can choose the wrong magnetic order, or give one to a crystal that really has none."], "caution": "The crystal's structure or ground state is in some doubt; see the notes after the results.", "structure": {"cell": {"a": 6.382, "b": 9.516, "c": 10.291, "alpha": 78.79, "beta": 89.67, "gamma": 69.85}, "sites": [["Yb", "2i", 0.1183, 0.375, 0.1801], ["H", "2i", 0.0254, 0.8354, 0.6269], ["H", "2i", 0.1034, 0.298, 0.6428], ["H", "2i", 0.0942, 0.8519, 0.1547], ["H", "2i", 0.1275, 0.2181, 0.4602], ["H", "2i", 0.2025, 0.0112, 0.6263], ["H", "2i", 0.2343, 0.9818, 0.9573], ["H", "2i", 0.2803, 0.5144, 0.5693], ["H", "2i", 0.3564, 0.1832, 0.6358], ["H", "2i", 0.344, 0.4558, 0.8929], ["H", "2i", 0.3219, 0.6835, 0.1646], ["H", "2i", 0.3548, 0.5737, 0.7652], ["H", "2i", 0.3044, 0.914, 0.4281], ["H", "2i", 0.3622, 0.8404, 0.6479], ["H", "2i", 0.3199, 0.6587, 0.4495], ["H", "2i", 0.3396, 0.9876, 0.2853], ["H", "2i", 0.4419, 0.9051, 0.0877], ["C", "2i", 0.0859, 0.7314, 0.0024], ["C", "2i", 0.2127, 0.7829, 0.0944], ["C", "2i", 0.2925, 0.4749, 0.3763], ["C", "2i", 0.3439, 0.8745, 0.0182], ["C", "2i", 0.3746, 0.5344, 0.4828], ["C", "2i", 0.4954, 0.2119, 0.0702], ["O", "2i", 0.0375, 0.8004, 0.8841], ["O", "2i", 0.025, 0.6162, 0.0448], ["O", "2i", 0.0823, 0.2189, 0.3678], ["O", "2i", 0.087, 0.5297, 0.3376], ["O", "2i", 0.1954, 0.2022, 0.6177], ["O", "2i", 0.2273, 0.9141, 0.5986], ["O", "2i", 0.2656, 0.5139, 0.8057], ["O", "2i", 0.3628, 0.8896, 0.3439], ["O", "2i", 0.4239, 0.3579, 0.0447], ["O", "2i", 0.4221, 0.3709, 0.3219], ["O", "2i", 0.4219, 0.1429, 0.1665]], "relaxed_in": "r²SCAN+rVV10", "starting_structure": "a measured one from the Crystallography Open Database"}, "values": {"filled_shells": {"Yb 5d": {"electrons_per_atom": 1.1, "centre_eV": -3.8, "lower_mark_eV": -7.1, "upper_mark_eV": -0.8}, "Yb 4f": {"electrons_per_atom": 13.0, "centre_eV": -1.23, "lower_mark_eV": -2.2, "upper_mark_eV": -0.2}, "H 1s": {"electrons_per_atom": 0.5, "centre_eV": -5.54, "lower_mark_eV": -8.6, "upper_mark_eV": -2.3}, "C 2p": {"electrons_per_atom": 2.5, "centre_eV": -4.74, "lower_mark_eV": -8.5, "upper_mark_eV": -1.7}, "O 2p": {"electrons_per_atom": 4.8, "centre_eV": -3.17, "lower_mark_eV": -7.2, "upper_mark_eV": -0.7}}, "shares_within_0.3_eV_of_the_valence_band_top_percent": {"Yb 4f": 76, "O 2p": 20, "C 2p": 1, "Yb 5d": 1, "the rest": 1}, "shares_within_0.3_eV_of_the_conduction_band_bottom_percent": {"Yb 4f": 93, "O 2p": 6, "the rest": 1}, "shares_of_the_highest_filled_state_percent": {"Yb 4f": 61, "O 2p": 34, "C 2p": 2, "Yb 5d": 1, "H 1s": 1, "the rest": 1}, "shares_of_the_lowest_empty_state_percent": {"Yb 4f": 94, "O 2p": 4, "the rest": 1}, "other_spins_edge_below_the_valence_band_top_eV": 0.32, "other_spins_edge_above_the_conduction_band_bottom_eV": 4.3, "top_and_bottom_have_opposite_spins": false}, "ground_state": {"method": "r²SCAN+rVV10", "program": "our DFT code", "energy_above_hull_meV_per_atom": 57, "magnetic_order": "ferromagnetic", "kind_of_order_is_decided_in_this_method": false}, "notes_on_the_results": {"notes": ["The remaining notes are on the crystal's structure and ground state.", "Its volume ends 6% smaller than in the measured structure from which it began. The calculation leaves out thermal and zero-point expansion.", "The magnetic order is undecided, since the lowest states are too close to rank with confidence."]}, "run_times": {"this_property": ["Our DFT code, r²SCAN+rVV10 single point with density of states (68 atoms, 60 k-points, 378-point k-mesh for the density of states, spin-polarised): 10 min on 16 vCPUs (AMD EPYC)."]}}